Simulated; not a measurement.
{"capacitor": "A film of wurtzite Al₀.₆₇Sc₀.₃₃N (0001), 8 cation planes thick, at the polar bulk's lattice, between Mo(110) electrodes, with 1 N removed and 1 O added for each outermost cation at the top face", "model": "It's a periodic stack at 0 K, which starts as one domain with abrupt, coherent interfaces, though the search may move their outermost anions. One slab of the electrode joins the film's top to the next image's bottom, which shorts the capacitor. The cell's area is 82.9 Å², each plane has 9 of the film's cations, and the electrodes are strained onto it. The alloy is one ordered arrangement, with the same composition in every layer, and its rarer cations in zigzag chains of neighbours across the film, so its gap can differ from a random alloy's. Unless a change is named, the film starts stoichiometric, in whole bilayers. Polarisation is counted from the flat, layered form's, so it points to the metal-polar face.", "method": "Plane-wave PAW DFT in VASP 6.6.1 at 520 eV, with 3 irreducible k-points, Gaussian smearing of 0.15 eV and no spin. For each face the learned potential PET-MAD proposed structures, from a basin-hopping search of the registry and the outermost atoms' places, at one orientation of the electrode. Where it found several low ones, they were ranked by three DFT steps each, in a film of 6 cation planes whose middle was held as in the bulk. The whole stack's atoms and its third cell vector were then relaxed in r²SCAN+rVV10, with PET-MAD proposing the steps. Every other method is a single point on that structure. A barrier is the distance from the Fermi level to the film's band edge, extrapolated to its outermost cations along the straight line of the electrostatic potential at its middle's atoms, whose slope is the field. In a polar (001) fluorite that line is fitted with a tail from each face, which falls to 31% a plane, so its field is the one that the middle would have without the faces' distortions. r²SCAN+rVV10's edges are those of a crystal that repeats the film's middle, on a Γ-centred mesh and without spin–orbit coupling. Each other method's edges are those, moved by its difference from r²SCAN+rVV10 in the bulk. r²SCAN+rVV10, PBEsol, LDA and RPBE, whose gaps are too small, are each self-consistent in the whole stack, as is TASK, whose gap is wider. The values with HSE06's edges keep r²SCAN+rVV10's potential and Fermi level in the stack. The polarisation is the Berry phase of the crystal that repeats the middle, and the displacement field adds the electrons' response to the film's field, by PBEsol's optical permittivity. A layer's offset is null where it lacks a fifth or more of the bulk's anions. A contact is a pair within 1.2 times the sum of its covalent radii, and isn't a bond where anions lie between two metals.", "known_errors": "These ideal interfaces miss our marks against measured ones, which are rough, oxidised and full of defects. Our 52 barriers with HSE06's edges are a mean of 0.6 eV (28%) off, counting three that we couldn't calculate as wholly wrong, and their changes between electrodes 0.47 eV (94%), with 71% of signs right. In GaN the Fermi level always came out too near the valence band, by up to 1.2 eV. In our own tests, HSE06 in the whole stack differed from its edges alone by a mean of 0.15 eV, and by up to 0.7 (25%). An electrode twice as thick moved two stacks' barriers by up to 0.07 eV (3%), and Quantum ESPRESSO matched VASP's PBEsol barriers to a mean of 0.01 eV (under 1%). The barriers' changes on switching also miss our mark. Eight are a mean of 0.7 eV (130%) from measured ones, which is worse than guessing no change. SrRuO₃'s screening length on BaTiO₃ is 2.1 and 3.4 times two measured ones. An electrode twice as thick moved two stacks' changes by 0.05 eV (14 and 10%). The four built-in voltages that we checked against measurements were a mean of 1.3 V (about 190%) off, and two had the wrong sign. These energies have no measured values to be checked against. Faces of nearly the same energy can have very different barriers, and the search can miss a lower one. Between HfO₂, Hf₀.₅Zr₀.₅O₂ and ZrO₂ on one electrode, beyond the usual shift between those films, 30% of the barriers differed by over 0.25 eV (14% of their mean), and the worst by 2.5 eV, which can reverse the change on switching. So such a difference may come from the face that was found, and not from the film or electrode.", "the_film's_bulk": {"lattice": "stress-free", "atoms_in_its_cell": 12, "that_cell's_r²SCAN+rVV10_edges_A": [5.636, 5.657, 4.96], "angles_deg": [90.0, 90.0, 119.9], "gaps_eV": {"r²SCAN+rVV10": 3.28, "PBEsol": 2.8, "LDA": 2.75, "RPBE": 2.94, "TASK": 3.93, "HSE06": 4.2}, "the_polar_phase's_r²SCAN+rVV10_polarisation_across_the_film_uC_per_cm2": 106.3, "its_PBEsol_optical_permittivity": 5.7}, "the_electrodes": {"crystal": "bcc Mo", "face": "Mo(110)", "r²SCAN+rVV10_bulk_a_b_c_A": [3.14, 3.14, 3.14], "principal_strains_to_fit_the_film_percent": [3.6, -4.3], "atomic_planes": 5, "atoms_in_its_first_plane": {"Mo": 12}}, "on_switching": {"about": "Each polarity has its own lowest interfaces, so these include any change in their bonding or registry, which a real electrode may not follow. The effective screening length is ε₀ times the barrier's change over the displacement field's, and is negative where that bonding outweighs the imperfect screening.", "the_bottom_electrode": {"electron_barrier_with_the_polarisation_pointing_away_less_towards_it_eV": {"the_methods_agree_in_sign": "yes"}}, "the_top_electrode": {"electron_barrier_with_the_polarisation_pointing_away_less_towards_it_eV": {"the_methods_agree_in_sign": "yes"}}, "built-in_voltage_as_the_top's_electron_barrier_less_the_bottom's_interpolated_to_no_displacement_field_V": {"the_methods_agree_in_sign": "yes"}, "mean_of_the_two_electron_barriers_upwards_less_downwards_eV": {"r²SCAN+rVV10": -0.34, "PBEsol": -0.34, "LDA": -0.32, "RPBE": -0.34, "TASK": -0.35, "the_methods_agree_in_sign": "yes"}, "energy_polarised_upwards_less_downwards_J_per_m2": {"r²SCAN+rVV10": -0.76, "PBEsol": -0.91, "LDA": -0.95, "RPBE": -0.7, "the_methods_agree_in_sign": "yes", "PBEsol_on_a_finer_k-mesh": -0.91}, "r²SCAN+rVV10_voltage_on_the_top_electrode_that_would_make_both_equally_stable_to_first_order_V": 0.35}, "what_the_change_does": {"about": "These are against the same capacitor with no change. The changed face was searched afresh, so they include any change in its reconstruction or registry, which can outweigh a small change's own effect. The N goes to N₂ and the O comes from O₂ at 0 K, with no zero-point energy or correction of the molecule's binding.", "without_the_change": "It stays polar, with 103% of the bulk's polarisation across its middle.", "polarised_upwards": {"outcome": "It stays polar, with 99% of the bulk's polarisation across its middle.", "shift_of_the_top's_electron_barrier_eV": {"the_methods_agree_in_sign": "yes"}, "energy_of_the_change_eV_for_each_atom_replaced": {"r²SCAN+rVV10": -2.76, "PBEsol": -2.69, "LDA": -2.77, "RPBE": -2.75, "the_methods_agree_in_sign": "yes", "PBEsol_on_a_finer_k-mesh": -2.69}}, "polarised_downwards": {"outcome": "It stays polar, with 103% of the bulk's polarisation across its middle.", "shift_of_the_top's_electron_barrier_eV": {"r²SCAN+rVV10": -0.08, "PBEsol": -0.05, "LDA": -0.07, "RPBE": -0.05, "TASK": -0.11, "the_methods_agree_in_sign": "too close to tell"}, "energy_of_the_change_eV_for_each_atom_replaced": {"r²SCAN+rVV10": -2.32, "PBEsol": -2.16, "LDA": -2.22, "RPBE": -2.34, "the_methods_agree_in_sign": "yes", "PBEsol_on_a_finer_k-mesh": -2.17}}}, "polarised_upwards": {"outcome": "It stays polar, with 99% of the bulk's polarisation across its middle.", "between_the_outermost_cation_planes_A": 17.79, "barriers_at_the_bottom_and_top_eV": {"HSE06's edges on r²SCAN+rVV10's line-up": {"for_electrons": [1.2, 1.23], "for_holes": [2.91, 2.88]}, "r²SCAN+rVV10": {"for_electrons": [0.87, 0.89], "for_holes": [2.33, 2.31]}, "PBEsol": {"for_electrons": [0.64, 0.66], "for_holes": [2.07, 2.05]}, "LDA": {"for_electrons": [0.61, 0.61], "for_holes": [2.05, 2.05]}, "RPBE": {"for_electrons": [0.73, 0.77], "for_holes": [2.12, 2.09]}, "TASK": {"for_electrons": [1.19, 1.2], "for_holes": [2.65, 2.64]}, "PBEsol_on_a_finer_k-mesh": {"for_electrons": [0.65, 0.66], "for_holes": [2.06, 2.05]}}, "upward_field_in_the_film_MV_per_cm": {"LDA": 0.0, "TASK": 0.0}, "r²SCAN+rVV10_in_the_middle": {"upward_polarisation_of_its_structure_at_no_field_uC_per_cm2": 105.0, "upward_displacement_field_uC_per_cm2": 105.1, "strain_across_the_film_percent": 0.0}, "r²SCAN+rVV10_cation_planes_from_the_bottom": {"height_A": [0.0, 2.47, 4.94, 7.43, 9.91, 12.38, 14.85, 17.79], "cations'_offset_above_their_layer's_anions_A": [0.53, 0.49, 0.5, 0.5, 0.5, 0.49, 0.5, null], "that_offset_in_the_bulk_A": [0.5, 0.5, 0.5, 0.5, 0.5, 0.5, 0.5, 0.5], "states_at_the_Fermi_level_per_eV_and_cation": [0.043, 0.005, 0.00068, 0.0001, 8.7e-05, 0.0004, 0.0041, 0.098], "cations'_mean_Bader_charge_e": [2.18, 2.23, 2.23, 2.22, 2.22, 2.22, 2.25, 1.63]}, "r²SCAN+rVV10_interfaces": {"bottom": {"outermost_cations_to_the_electrode's_first_plane_A": 2.55, "that_plane's_buckling_A": 0.29, "outermost_non-metals'_heights_beyond_those_cations_A": {"N": [0.16, 0.19, 0.26, 0.44, 0.64, 0.67, 0.68, 0.84, 0.86]}, "contacts_from_the_film_to_the_electrode": [{"pair": "N–Mo", "per_nm2": 19.3, "shortest_and_mean_A": [2.07, 2.33]}, {"pair": "Al–Mo", "per_nm2": 13.3, "shortest_and_mean_A": [2.66, 2.92]}, {"pair": "Sc–Mo", "per_nm2": 15.7, "shortest_and_mean_A": [2.74, 3.28]}], "Bader_charge_of_the_electrode's_nearer_half_e_per_nm2": 3.2, "outermost_non-metals'_mean_Bader_charges_e": {"N": -2.02}, "search": "PET-MAD relaxed 192 structures, and DFT tried 4. In J/m² over the chosen one they had 0.00, 0.31, 0.23, 0.30 in r²SCAN+rVV10, roughly, and 0.00, 0.25, 0.29, 0.30 on PET-MAD."}, "top": {"outermost_cations_to_the_electrode's_first_plane_A": 2.33, "that_plane's_buckling_A": 0.15, "outermost_non-metals'_heights_beyond_those_cations_A": {"O": [-1.17, -1.15, -1.15, -1.14, -1.07, -1.03, -1.03, -1.02, -0.79]}, "contacts_from_the_film_to_the_electrode": [{"pair": "Al–Mo", "per_nm2": 24.1, "shortest_and_mean_A": [2.51, 2.86]}, {"pair": "Sc–Mo", "per_nm2": 14.5, "shortest_and_mean_A": [2.81, 3.21]}], "the_film_is_reconstructed_here": "Its outermost cations lie up to 1.9 Å from the bulk's sites.", "Bader_charge_of_the_electrode's_nearer_half_e_per_nm2": -5.24, "outermost_non-metals'_mean_Bader_charges_e": {"O": -1.63}, "search": "PET-MAD relaxed 192 structures, and DFT tried 4. In J/m² over the chosen one they had 0.04, 0.01, 0.00, 0.17 in r²SCAN+rVV10, roughly, and -0.18, -0.02, 0.00, 0.06 on PET-MAD."}}, "r²SCAN+rVV10_structure": {"formula": "Sc24N63Al48O9Mo60", "cell_A": [[5.636, 0.0, 0.0], [-2.818, 14.715, 0.0], [-1.027, -7.279, 31.532]], "only_these_atoms_are_printed": "those from 0.7 Å inside the outermost cations' planes to 3.7 Å outside", "atoms_x_y_z_A": "Mo -0.55 10.33 -2.71; Mo 4.44 0.42 -2.66; Mo 1.83 7.62 -2.63; Mo 3.87 5.18 -2.58; Mo 0.72 12.57 -2.58; Mo 0.06 2.68 -2.54; Mo 0.80 5.29 -2.52; Mo 1.69 0.13 -2.52; Mo -1.10 7.85 -2.50; Mo 2.71 2.81 -2.49; Mo -2.29 12.57 -2.44; Mo 2.28 9.92 -2.42; N -0.91 11.63 -0.86; N 4.41 1.86 -0.84; N 1.89 12.92 -0.68; N 1.54 3.00 -0.67; N 1.69 6.65 -0.64; N -1.03 7.99 -0.44; N -0.94 4.92 -0.26; N 2.12 9.83 -0.19; N -0.83 14.67 -0.16; Sc 0.01 9.75 -0.09; Sc 5.56 0.07 -0.08; Sc 2.61 4.84 -0.04; Al 0.08 13.05 0.00; Al 2.70 1.64 0.01; Al 2.93 11.48 0.03; Al 2.82 8.08 0.04; Al -0.18 3.24 0.05; Al -0.06 6.54 0.08; Sc 5.13 1.71 17.55; Al 3.62 9.71 17.55; Sc 1.45 7.16 17.62; Sc -1.80 12.90 17.64; Al 0.80 11.09 17.75; Al 4.21 5.86 17.88; Al 1.18 4.20 17.95; Al 1.21 13.80 17.99; Al 2.42 1.58 18.20; Mo 0.66 0.34 20.08; Mo -1.19 10.22 20.08; Mo 3.53 7.77 20.08; Mo -0.20 5.32 20.08; Mo 2.50 12.65 20.10; Mo 1.70 10.14 20.10; Mo 4.37 2.90 20.13; Mo -0.24 12.56 20.14; Mo 3.50 0.39 20.14; Mo 2.55 5.40 20.15; Mo 1.56 2.86 20.18; Mo 0.63 7.82 20.23"}}, "polarised_downwards": {"outcome": "It stays polar, with 103% of the bulk's polarisation across its middle.", "between_the_outermost_cation_planes_A": 17.51, "barriers_at_the_bottom_and_top_eV": {"HSE06's edges on r²SCAN+rVV10's line-up": {"for_electrons": [1.8, 1.32], "for_holes": [2.51, 3.0]}, "r²SCAN+rVV10": {"for_electrons": [1.46, 0.98], "for_holes": [1.94, 2.42]}, "PBEsol": {"for_electrons": [1.2, 0.77], "for_holes": [1.72, 2.15]}, "LDA": {"for_electrons": [1.15, 0.72], "for_holes": [1.72, 2.15]}, "RPBE": {"for_electrons": [1.3, 0.87], "for_holes": [1.76, 2.19]}, "TASK": {"for_electrons": [1.82, 1.28], "for_holes": [2.23, 2.77]}, "PBEsol_on_a_finer_k-mesh": {"for_electrons": [1.2, 0.76], "for_holes": [1.72, 2.16]}}, "upward_field_in_the_film_MV_per_cm": {"r²SCAN+rVV10": -2.8, "PBEsol": -2.5, "LDA": -2.4, "RPBE": -2.5, "TASK": -3.1}, "r²SCAN+rVV10_in_the_middle": {"upward_polarisation_of_its_structure_at_no_field_uC_per_cm2": -109.9, "upward_displacement_field_uC_per_cm2": -111.3, "strain_across_the_film_percent": 0.3}, "r²SCAN+rVV10_cation_planes_from_the_bottom": {"height_A": [0.0, 2.51, 5.01, 7.5, 9.98, 12.47, 14.97, 17.51], "cations'_offset_above_their_layer's_anions_A": [-0.55, -0.52, -0.52, -0.52, -0.52, -0.53, -0.53, null], "that_offset_in_the_bulk_A": [-0.5, -0.5, -0.5, -0.5, -0.5, -0.5, -0.5, -0.5], "states_at_the_Fermi_level_per_eV_and_cation": [0.055, 0.012, 0.0014, 0.00028, 0.00015, 0.00077, 0.0039, 0.089], "cations'_mean_Bader_charge_e": [2.04, 2.22, 2.23, 2.23, 2.22, 2.22, 2.23, 2.22]}, "r²SCAN+rVV10_interfaces": {"bottom": {"outermost_cations_to_the_electrode's_first_plane_A": 2.58, "that_plane's_buckling_A": 0.44, "outermost_non-metals'_heights_beyond_those_cations_A": {"N": [-0.66, -0.61, -0.61, -0.6, -0.58, -0.55, -0.55, -0.47, -0.32]}, "contacts_from_the_film_to_the_electrode": [{"pair": "N–Mo", "per_nm2": 1.2, "shortest_and_mean_A": [2.62, 2.62]}, {"pair": "Al–Mo", "per_nm2": 19.3, "shortest_and_mean_A": [2.74, 2.99]}, {"pair": "Sc–Mo", "per_nm2": 16.9, "shortest_and_mean_A": [2.77, 3.46]}], "Bader_charge_of_the_electrode's_nearer_half_e_per_nm2": -3.21, "outermost_non-metals'_mean_Bader_charges_e": {"N": -2.21}, "search": "PET-MAD relaxed 192 structures, and DFT tried 4. In J/m² over the chosen one they had 0.00, 0.04, 0.25, 0.27 in r²SCAN+rVV10, roughly, and 0.00, 0.20, 0.25, 0.26 on PET-MAD."}, "top": {"outermost_cations_to_the_electrode's_first_plane_A": 2.82, "that_plane's_buckling_A": 0.34, "outermost_non-metals'_heights_beyond_those_cations_A": {"O": [-0.16, -0.01, -0.01, 0.26, 0.28, 0.3, 0.3, 0.32, 0.32]}, "contacts_from_the_film_to_the_electrode": [{"pair": "O–Mo", "per_nm2": 4.8, "shortest_and_mean_A": [2.35, 2.5]}, {"pair": "Sc–Mo", "per_nm2": 18.1, "shortest_and_mean_A": [2.69, 3.43]}, {"pair": "Al–Mo", "per_nm2": 8.4, "shortest_and_mean_A": [3.05, 3.16]}], "Bader_charge_of_the_electrode's_nearer_half_e_per_nm2": -1.16, "outermost_non-metals'_mean_Bader_charges_e": {"O": -1.64}, "search": "PET-MAD relaxed 192 structures, and DFT tried 4. In J/m² over the chosen one they had 0.00, 0.03, 0.02, 0.10 in r²SCAN+rVV10, roughly, and 0.00, 0.05, 0.07, 0.16 on PET-MAD."}}, "r²SCAN+rVV10_structure": {"formula": "Sc24Al48N63O9Mo60", "cell_A": [[5.636, 0.0, 0.0], [-2.818, 14.715, 0.0], [-1.837, -0.091, 31.726]], "only_these_atoms_are_printed": "those from 0.7 Å inside the outermost cations' planes to 3.7 Å outside", "atoms_x_y_z_A": "Mo -1.63 9.89 -2.74; Mo 3.13 0.06 -2.72; Mo 1.25 2.51 -2.66; Mo 4.09 2.45 -2.66; Mo -0.70 4.89 -2.64; Mo 2.23 4.91 -2.60; Mo -0.62 12.33 -2.57; Mo 0.22 7.32 -2.56; Mo 2.21 12.24 -2.55; Mo 3.02 7.50 -2.54; Mo 1.11 9.85 -2.42; Mo 0.33 0.08 -2.30; Al -1.78 13.07 -0.08; Al 3.95 6.54 -0.03; Al 1.07 1.75 -0.03; Al 1.09 11.51 -0.02; Al 1.15 8.16 -0.01; Al 3.88 3.32 0.01; Sc -1.74 9.88 0.02; Sc 3.78 0.04 0.04; Sc 1.03 4.91 0.08; N 0.27 0.05 0.32; N 0.37 9.83 0.47; N 2.95 8.04 0.55; N 3.10 4.95 0.55; N 0.00 12.93 0.58; N 0.09 6.71 0.60; N 2.86 11.65 0.61; N 2.85 1.85 0.61; N 0.03 3.16 0.66; Al 2.84 11.51 17.34; Al 2.93 8.20 17.34; Al 0.24 3.29 17.34; Al 3.07 1.67 17.35; O 3.63 9.87 17.35; Al 0.05 13.10 17.42; Al 0.13 6.61 17.44; O 0.90 4.95 17.50; O 0.93 14.71 17.50; O 4.17 3.02 17.77; Sc 0.22 0.11 17.78; Sc 0.11 9.81 17.80; O -1.75 12.90 17.80; Sc 3.04 4.92 17.81; O 1.08 11.68 17.82; O 1.22 7.99 17.82; O 4.01 6.86 17.83; O 1.38 1.98 17.83; Mo 4.08 7.25 20.15; Mo 2.06 2.39 20.24; Mo 1.26 7.38 20.26; Mo 0.34 4.90 20.26; Mo 0.43 12.10 20.28; Mo 4.89 2.45 20.29; Mo 1.21 14.67 20.31; Mo 3.23 12.22 20.34; Mo 2.31 9.78 20.42; Mo -0.62 9.74 20.47; Mo -1.54 14.63 20.49; Mo 3.09 4.83 20.50"}}, "run_times": ["r²SCAN+rVV10 relaxation of the film's bulk crystal in VASP (12 atoms): 1,844 s on 32 vCPUs (AMD EPYC).", "r²SCAN+rVV10, PBEsol, LDA, RPBE, TASK band edges of the film's bulk crystal in VASP (12 atoms): 82 s on 32 vCPUs (Intel Xeon).", "HSE06 band edges of the film's bulk crystal in VASP (12 atoms): 927 s on 32 vCPUs (AMD EPYC).", "r²SCAN+rVV10 Berry phases and PBEsol optical permittivity of the film's bulk crystal in VASP (12 atoms): 672 s on 32 vCPUs (AMD EPYC).", "r²SCAN+rVV10 relaxation of an electrode's bulk crystal in VASP (2 atoms): 164 s on 16 vCPUs (AMD EPYC).", "r²SCAN+rVV10 relaxation and single points of a molecule in VASP, 2 runs (2 atoms): 178 to 313 s each on 16 vCPUs (AMD EPYC).", "search for an interface's structure with the learned potential PET-MAD, 4 runs (132 atoms): 606 to 920 s each on 32 vCPUs (AMD EPYC).", "first relaxation of a capacitor with the learned potential PET-MAD, 18 runs (168 to 204 atoms): 15 to 34 s each on 8 vCPUs (AMD EPYC, Intel Xeon).", "r²SCAN+rVV10 relaxation of a capacitor in VASP, with steps from PET-MAD, 21 runs (168 to 204 atoms): 2,495 to 8,452 s each on 32 vCPUs (AMD EPYC, Intel Xeon).", "r²SCAN+rVV10 single point of a capacitor in VASP, with Bader charges by critic2, 3 runs (204 atoms): 1,691 to 3,726 s each on 32 vCPUs (AMD EPYC).", "PBEsol, LDA, RPBE single points of a capacitor in VASP, 3 runs (204 atoms): 1,765 to 2,652 s each on 32 vCPUs (AMD EPYC, Intel Xeon).", "PBEsol single point of a capacitor in VASP, 3 runs (204 atoms): 1,101 to 2,366 s each on 32 vCPUs (AMD EPYC, Intel Xeon).", "r²SCAN+rVV10 single point of a capacitor with spin in VASP, 3 runs (204 atoms): 2,960 to 5,019 s each on 32 vCPUs (Intel Xeon).", "TASK single point of a capacitor in VASP, 3 runs (204 atoms): 2,588 to 3,633 s each on 32 vCPUs (AMD EPYC, Intel Xeon).", "r²SCAN+rVV10 band edges and Berry phase of a crystal that repeats the film's middle in VASP, 3 runs (12 atoms): 84 to 150 s each on 32 vCPUs (AMD EPYC, Intel Xeon)."]}